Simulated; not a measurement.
{"formula": "CrSeS", "space_group": "P6_3mc", "property": "dielectric response", "method": {"name": "r²SCAN+rVV10 finite displacements for the vibrations and the Born charges, by forces and Berry phases, and PBEsol+U (U = 2.8 eV on Cr) perturbation theory for the electronic permittivity, at 0 K, in its magnetic order and averaged over that order's domains", "program": "dft", "known_error": "In our tests on magnetic insulators, nearly all with a U, PBEsol's electronic permittivity on its own structures was typically 17% above the measured one (17 crystals, whose mean errors ran from 5 to 40%), and in CrN, where it stood in as it does here, both permittivities were about 35% above those of one measured film, but no tested crystal was made of layers or chains."}, "notes": ["The remaining notes are on the crystal's structure and ground state.", "Without a U, the gap in r²SCAN+rVV10 of a compound with moments on an open d shell can be several times too narrow.", "r²SCAN+rVV10 can choose the wrong magnetic order, or give one to a crystal that really has none."], "caution": "Some of these results are doubtful; see the notes after them.", "values": {"static_permittivity": null, "electronic_permittivity": null, "ionic_permittivity": null, "refractive_index": null, "principal_refractive_indices": null, "birefringence": null, "reflectance_below_the_gap": null, "electronic_polarisability_Å3_per_formula_unit": null, "static_permittivity_tensor": null, "electronic_permittivity_tensor": null, "born_charges_e": null, "infrared_active_frequencies_cm-1": null, "permittivity_that_each_adds": null, "other_optical_frequencies_cm-1": null, "highest_polar_longitudinal_frequency_cm-1": null}, "structure": {"cell": {"a": 3.214, "c": 12.488}, "sites": [["Cr", "2a", 0, 0, 0], ["Se", "2b", "1/3", "2/3", 0.1298], ["S", "2b", "1/3", "2/3", 0.8878]], "relaxed_in": "r²SCAN+rVV10", "starting_structure": "a calculated one from the Open Quantum Materials Database"}, "ground_state": {"method": "r²SCAN+rVV10", "program": "dft", "energy_above_hull_meV_per_atom": 202, "magnetic_order": "antiferromagnetic", "kind_of_order_is_decided_in_this_method": false}, "notes_on_the_results": {"notes": ["Perturbation theory here doesn't take r²SCAN with spin, so the electronic permittivity is PBEsol+U's, on the same structure. HSE06 gave no electronic permittivity. The response to a field didn't converge with the k-points of our usual mesh, and no finer one was run. So PBEsol stood in for HSE06, with a U of 2.8 eV on Cr. In our tests PBEsol+U's value was 8 to 34% above HSE06's in seven magnets, and 81% in one with a narrow gap, so it doesn't compare well with another crystal's in HSE06.", "The numbers that follow are only as calculated, and are too unsure to count as results. In PBEsol+U the gap is only 0.09 eV, under our limit of 0.1 eV, below which the response to a field may not be converged.", "Electronic permittivity ε∞, with the ions held: 45.67 in the plane of a and b and 11.50 along c, with a mean of 34.28. Well below the gap and above the vibrations, the mean gives a refractive index of 5.855, and the birefringence is 3.367, with the lower index for a field along c.", "Born charges in e, as means over directions: Cr −1.38 (principal values −1.93, −1.93 and −0.28), Se +0.99 (principal values +0.33, +1.32 and +1.32), S +0.39 (principal values −0.06, +0.61 and +0.61). For a shift and a field along c they are −0.28, +0.33 and −0.06.", "Static permittivity, with the ions free and the cell held: 46.8 in the plane of a and b and 11.5 along c, with a mean of 35.0. Of the 0.74 that the ions add to the mean permittivity, 0.42 comes from the vibration at 353 cm⁻¹ (kinetic energy 56% Cr and 40% S) and 0.31 from that at 177 cm⁻¹ (48% Se, 40% S and 12% Cr). The polar vibrations' mean frequency, weighted by what each adds and taken over inverse squares, is 234 cm⁻¹.", "Optical vibrations at Γ, without the longitudinal shift, in cm⁻¹: 24 (×2), 49, 175 (×2), 177* (×2), 247, 254*, 353 (×2), 353* (×2), 412*, 414. Those marked * are infrared-active. The lowest optical vibration's kinetic energy is 49% Se, 32% Cr and 19% S, and the highest one's 51% S and 48% Cr. With the field that a long polar wave brings, the polar vibrations reach 412 cm⁻¹ at most, so the highest frequency is still the 414 of one that isn't polar.", "For comparison, the crystal was relaxed again and calculated wholly in PBEsol, with a U of 2.8 eV on Cr, without dispersion forces. Its volume there is 3.0% larger. Its gap on the k-mesh is then 0.36 eV. That gives a mean electronic permittivity of 36.78 and a static one of 37.6, with the lowest vibration at 15 cm⁻¹. That relaxation, and any run in PBEsol with phonons or Berry phases, count in this record's times, but not in its values.", "The remaining notes are on the crystal's structure and ground state.", "The magnetic order is undecided, since the states that were compared may fill their orbitals differently.", "In its magnetic order, a distortion strains the crystal by up to 0.6%, which is averaged out in the structure that is given."]}, "run_times": {"this_property": ["r²SCAN+rVV10 finite-difference Γ-point phonons with their ground state (24 atoms, 100 k-points, spin-polarised): 13 min on 16 vCPUs (AMD EPYC).", "r²SCAN+rVV10 single point with Berry-phase polarisation, 19 runs (24 atoms, 126 k-points, spin-polarised): 26 s to 2.2 min each on 16 vCPUs, summing to 26 min.", "HSE06 single point (24 atoms, 16 k-points, spin-polarised): 2.3 min on 16 vCPUs (Intel Xeon).", "HSE06 DFPT permittivity and Born charges with their ground state (24 atoms, 16 k-points, spin-polarised): 2.2 h on 32 vCPUs (Intel Xeon).", "PBEsol+U single point, 15 runs (24 atoms, spin-polarised): from 13 s (12 k-points, light settings) to 39 s (18 k-points, light settings) on 4 vCPUs, summing to 5.8 min.", "PBEsol+U single point, 2 runs (24 atoms, spin-polarised): 23 s (96 k-points) and 56 s (100 k-points) on 16 vCPUs.", "PBEsol+U search for the lowest filling of the orbitals, 3 runs (24 atoms, 8 k-points, spin-polarised, light settings): 22 to 33 s each on 4 vCPUs, summing to 79 s.", "PBEsol+U single point with band energies, 5 runs (24 atoms, spin-polarised): from 20 s (100 k-points, bands at 20 k-points) to 81 s (80 k-points, bands at 88 k-points) on 16 vCPUs (AMD EPYC), summing to 3.8 min.", "PBEsol+U DFPT permittivity and Born charges with their ground state (24 atoms, 100 k-points, 400-point k-mesh for the density and further k-points of its own for the field's response, spin-polarised): 30 min on 32 vCPUs (Intel Xeon).", "PBEsol+U relaxation, 2 runs (24 atoms, spin-polarised): 34 s (80 k-points, 4 steps) and 41 s (48 k-points, 8 steps) on 16 vCPUs (AMD EPYC).", "PBEsol+U DFPT Γ-point phonons, permittivity and Born charges with their ground state (24 atoms, 80 k-points, 320-point k-mesh for the density and further k-points of its own for the field's response, spin-polarised): 14 min on 32 vCPUs (AMD EPYC).", "Together these used 108 vCPU-hours."]}}